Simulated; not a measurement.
{"formula": "Na4CoO3", "space_group": "Cc", "property": "band gap", "method": {"name": "HSE06, without phonons or spin–orbit coupling", "program": "dft", "known_error": "In our tests on 44 magnetic insulators of 3d metals, HSE06 missed the measured gap, mostly an edge of absorption, by 0.7 eV on average, and was usually too wide."}, "notes": ["Whether the gap is direct is judged in the zone of the magnetic cell, which is twice as large as the crystal's primitive cell and folds its bands.", "Excitations within a partly filled d shell can absorb light far below this gap.", "The remaining notes are on the crystal's structure and ground state.", "r²SCAN+U can choose the wrong magnetic order, or give one to a crystal that really has none."], "values": {"band_gap_eV": 2.76, "gap_type": "indirect, but nearly direct", "least_direct_gap_eV": 2.78, "sizes_of_the_largest_moments_within_atomic_spheres_μB": {"Co": 2.42, "O": 0.16}}, "structure": {"cell": {"a": 10.946, "b": 5.721, "c": 8.092, "beta": 113.69}, "sites": [["Na", "4a", 0, 0.1555, 0], ["Na", "4a", 0.0966, 0.3417, 0.6856], ["Na", "4a", 0.1968, 0.2122, 0.4044], ["Na", "4a", 0.2729, 0.3355, 0.0889], ["Co", "4a", 0.3693, 0.1459, 0.8056], ["O", "4a", 0.0333, 0.4917, 0.395], ["O", "4a", 0.2014, 0.0051, 0.6629], ["O", "4a", 0.3193, 0.4488, 0.8476]], "relaxed_in": "r²SCAN+U (U = 2.3 eV on Co)", "starting_structure": "a measured one from the Crystallography Open Database"}, "ground_state": {"method": "r²SCAN+U", "program": "dft", "energy_above_hull_meV_per_atom": 0, "band_gap_eV": 1.93, "magnetic_order": "antiferromagnetic"}, "notes_on_the_results": {"notes": ["The remaining notes are on the crystal's structure and ground state.", "The crystal's relaxation began in space group P1 with 16 atoms in the primitive cell, and ended within 0.03 Å of the higher symmetry of space group Cc."]}, "run_times": {"this_property": ["HSE06 single point with band energies (32 atoms, 18 k-points, bands at 6 k-points, spin-polarised): 2.3 min on 16 vCPUs (AMD EPYC)."]}}